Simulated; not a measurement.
{"formula": "EuCuBi", "space_group": "P6_3/mmc", "property": "orbital make-up of the electronic states", "method": {"name": "r²SCAN+rVV10, with Löwdin's projections of the states", "program": "our DFT code", "known_error": "In our tests on 61 crystals, our DFT code and VASP agreed within 0.05 eV on a centre and 1 point on a share nine times in ten, but another choice of orbitals often changes a share by 10 to 60% of itself, and typically moves a centre by 0.1 eV, or by 0.3 for an early metal's d and 0.7 for a metal's p."}, "notes": ["Our DFT code projects the states on free atoms' orbitals, made orthogonal by Löwdin's method, and our own script averages over energy, so counts and shares are approximate.", "A shell's centre is the mean energy of the middle 80% of its filled states, over all its element's atoms, and its marks are the means around their 10% and 90% points. Its count includes its share of the bonds, so a formally empty shell has one too.", "Energies are from the Fermi level, and states are counted down to −12 eV, or −17 for Eu 5d, Bi 6s and Bi 6p. A shell may have gaps between its marks, so its centre is a mean and needn't be a level. Weight in a distant band can pull a mark far out, and the centre too.", "Densities of states are of both spins, and are converged to about 5%, except beside narrow peaks and in dips. Those at the Fermi level are averaged over about 0.1 eV, so beside a steep edge they take in its tail.", "The rest of the states lies in shells that aren't named, such as most elements' outer s, or in no orbital, as between the atoms. Most metals' empty p shells aren't projected on, so their neighbours' counts and shares take in part of that weight.", "The d shell of Eu is wide enough to take in part of the neighbours' states, so its weight in the filled states and at the Fermi level can be too high.", "These states are calculated without spin–orbit coupling, which would split Bi 6p and Eu 4f.", "The remaining notes are on the crystal's structure and ground state.", "r²SCAN puts Eu's filled 4f levels too high, which narrows the gap of a compound of divalent Eu or closes it, and its volume can be 5% too small."], "caution": "The crystal's structure or ground state is in some doubt; see the notes after the results.", "values": {"filled_shells": {"Eu 5d": {"electrons_per_atom": 1.6, "centre_eV": null, "lower_mark_eV": null, "upper_mark_eV": -0.9}, "Eu 4f": {"electrons_per_atom": 6.9, "centre_eV": -0.38, "lower_mark_eV": -0.4, "upper_mark_eV": -0.3}, "Cu 3d": {"electrons_per_atom": 9.8, "centre_eV": -3.27, "lower_mark_eV": -3.9, "upper_mark_eV": -2.4}, "Bi 6s": {"electrons_per_atom": 1.6, "centre_eV": -11.53, "lower_mark_eV": -11.9, "upper_mark_eV": -9.2}, "Bi 6p": {"electrons_per_atom": 3.9, "centre_eV": -2.99, "lower_mark_eV": -5.1, "upper_mark_eV": -1.3}}, "states_at_the_fermi_level_per_eV_per_atom": 0.17, "mean_states_per_eV_per_atom_in_ranges_from_the_fermi_level": {"−1.5 to 0 eV": 1.78, "−0.3 to 0 eV": 0.87, "0 to 0.3 eV": 0.27, "0 to 1.5 eV": 0.45}, "shares_at_the_fermi_level_percent": {"Eu 5d": 40, "Eu 4f": 34, "Bi 6p": 12, "Cu 3d": 4, "Bi 6s": 1, "the rest": 9}, "states_at_the_fermi_level_per_eV_per_atom_of_its_element": {"Eu 5d": 0.2, "Eu 4f": 0.17, "Cu 3d": 0.021, "Bi 6s": 0.004, "Bi 6p": 0.061}}, "structure": {"cell": {"a": 4.582, "c": 8.433}, "sites": [["Eu", "2a", 0, 0, 0], ["Cu", "2c", "1/3", "2/3", 0.25], ["Bi", "2d", "1/3", "2/3", 0.75]], "relaxed_in": "r²SCAN+rVV10", "starting_structure": "a calculated one from the Materials Project"}, "ground_state": {"method": "r²SCAN+rVV10", "program": "our DFT code", "energy_above_hull_meV_per_atom": 53, "magnetic_order": "ferromagnetic"}, "notes_on_the_results": {"notes": ["Part of Eu 5d lies far down, among the s bands, which pull its lower mark down to −10.3 eV, and can pull its centre too, which comes out at −3.44 eV, so neither is given as a value.", "Within 1.5 eV of the Fermi level the density of states, per eV and atom and averaged over about 0.1 eV, is highest (10.35) at −0.40 eV. It stays above half of that from −0.47 to −0.28 eV. Within 1.5 eV of the Fermi level it is lowest (0.061) at −0.70 eV.", "The remaining notes are on the crystal's structure and ground state.", "Spin–orbit coupling takes the ground state's density of states at the Fermi level from 0.17 to 0.32 per eV per atom.", "r²SCAN+rVV10 can choose the wrong magnetic order in a metal."]}, "run_times": {"this_property": ["Our DFT code, r²SCAN+rVV10 single point with density of states (6 atoms, 405 k-points, 2,312-point k-mesh for the density of states, spin-polarised): 40 s on 16 vCPUs (AMD EPYC)."]}}